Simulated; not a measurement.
{"formula": "Li2NiMn2O6", "space_group": "Cmce", "property": "electric field gradients and quadrupole couplings", "method": {"name": "r²SCAN+U (U = 2.4 eV on Ni and 1.7 eV on Mn)", "program": "our DFT code", "known_error": "In our tests on 74 crystals, none a known magnet or with a U, 83 quadrupole couplings lay typically 10% from the measured ones, but small ones can be far off, and in four salts with nearly degenerate d orbitals Fe's Mössbauer splittings were mostly 1.6 to 3 times too large."}, "notes": ["The gradients are for atoms at rest. Vzz is the tensor's principal value of largest size. A coupling is the size of eQVzz/h, for the isotope's tabulated quadrupole moment Q (Stone, IAEA, INDC(NDS)-0833, 2021). A site's number counts its element's sites in the structure's order.", "The gradient at Ni is less sure than the known error says. In our repeats of gradients over 0.3 × 10²¹ V/m² that passed our other checks, our DFT code's and VASP's sizes differed by over a quarter at 17 of 48 sites of Ni and 12 of 44 of Ir, against 4% of all others.", "The gradients are those of the magnetic state, whose order, uneven filling of the orbitals or slight distortion can give a site a gradient or an asymmetry that the structure's symmetry forbids. Where it makes a site's atoms differ, the largest is given. An NQR line leaves out the hyperfine field of that order, which would split it.", "The remaining notes are on the crystal's structure and ground state.", "In our tests on oxides, the gap in r²SCAN with a U missed measured ones by 0.5 eV on average, and was about as often too wide as too narrow.", "r²SCAN+U can choose the wrong magnetic order, or give one to a crystal that really has none."], "caution": "Some of these results are doubtful; see the notes after them.", "structure": {"cell": {"a": 8.635, "b": 4.976, "c": 10.087}, "sites": [["Li", "8e", 0.25, 0.0802, 0.25], ["Ni", "4a", 0, 0, 0], ["Mn", "8d", 0.3372, 0, 0], ["O", "8f", 0, 0.1483, 0.5992], ["O", "16g", 0.1812, 0.1778, 0.8951]], "relaxed_in": "r²SCAN+U (U = 2.4 eV on Ni and 1.7 eV on Mn)", "starting_structure": "a measured one from the Crystallography Open Database"}, "values": {"sites": {"Li": {"Vzz_1e21_V_per_m2": 0.132, "asymmetry": 0.29, "isotope": "7Li", "quadrupole_coupling_size_MHz": 0.128, "highest_NQR_line_MHz": 0.065}, "Ni": {"Vzz_1e21_V_per_m2": -3.49, "asymmetry": 0.18, "isotope": "61Ni", "quadrupole_coupling_size_MHz": 13.7, "highest_NQR_line_MHz": 6.88}, "Mn": {"Vzz_1e21_V_per_m2": 2.45, "asymmetry": 0.38, "Vzz_axis": "at 82° to its shortest bond (to O)", "isotope": "55Mn", "quadrupole_coupling_size_MHz": 19.5, "highest_NQR_line_MHz": 5.71}, "O1": {"Vzz_1e21_V_per_m2": -4.38, "asymmetry": 0.7, "isotope": "17O", "quadrupole_coupling_size_MHz": 2.71, "highest_NQR_line_MHz": 0.754}, "O2": {"Vzz_1e21_V_per_m2": 3.75, "asymmetry": 0.94, "isotope": "17O", "quadrupole_coupling_size_MHz": 2.32, "highest_NQR_line_MHz": 0.62}}}, "ground_state": {"method": "r²SCAN+U", "program": "our DFT code", "energy_above_hull_meV_per_atom": 85, "magnetic_order": "antiferromagnetic", "kind_of_order_is_decided_in_this_method": false}, "notes_on_the_results": {"notes": ["By Löwdin's projections, Mn's d orbitals hold 5.00 electrons, and dxy + dx²−y² − (dxz + dyz)/2 − dz² is +0.03, with z along the axis of Vzz. These counts move charge from anions to cations, so they compare only between sites with like neighbours, and to about 0.03 electron. A positive imbalance makes Vzz more positive, but uneven p orbitals, which aren't counted, often outweigh it.", "Where the asymmetry is near 1, Vzz's sign and axis say little.", "The remaining notes are on the crystal's structure and ground state.", "The magnetic order is undecided, since the lowest states are too close to rank with confidence.", "The gap depends on the order: in r²SCAN+U and on the same k-points, another state, with a net moment of 4.0 μB per formula unit, has a gap that is 0.07 eV narrower."]}, "run_times": {"this_property": ["Our DFT code, r²SCAN+U single point with electric field gradients (22 atoms, 192 k-points, spin-polarised): 30 s on 16 vCPUs (AMD EPYC).", "Our DFT code, r²SCAN+U single point (22 atoms, 192 k-points, spin-polarised): 40 s on 16 vCPUs (AMD EPYC).", "Together these used 19 vCPU-minutes."]}}